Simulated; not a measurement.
{"formula": "CsFePuCl6", "space_group": "C2", "property": "magnetic ground state among collinear orders", "method": {"name": "r²SCAN+U+rVV10 (U = 2.5 eV on Fe)", "program": "dft", "known_error": "On oxides and halides with a U in our tests, it told rightly whether a magnet has a net moment or is an antiferromagnet in 158 of 184, missed measured ordered moments by 0.3 μB on average, and gave an order to 10 of 11 that really have none."}, "notes": ["The moments are spins alone, and a site's is that within a sphere whose radius is about 0.4 of its atom's shortest bond.", "A label such as Cl2 counts that element's sites, in the structure's order.", "The values with spin–orbit coupling rest on a further run, with no atom moved and the spins started along c. All the others leave it out. A small change in an actinide's spin doesn't show that the coupling matters little.", "A partly filled 5f shell has several states in r²SCAN, and a calculation can end in one that is up to 0.1 eV per atom above the lowest, with another gap and another ranking of the magnetic orders.", "The moments on plutonium are the spins alone, without the orbital moment, which opposes the spin and is usually as large or larger. The real moments on plutonium, and their order, may be quite different, or they may vanish. With five 5f electrons plutonium's real moment is about 1 μB at most, and with six it is zero, so a larger spin here doesn't mean a larger real moment.", "r²SCAN puts the filled 5f levels of plutonium too high and the empty ones too low, so the real gap may be much wider than r²SCAN's, as it was by 1.5 to 2 eV in our tests of three dioxides.", "With spin–orbit coupling a gap in r²SCAN+U+rVV10 is usually too narrow, so it needn't be nearer the real one than the gap without.", "With a U, an order of the d orbitals can distort a crystal far more than it really does."], "caution": "Some of these results are doubtful; see the notes after them.", "values": {"magnetic_order": "ferrimagnetic", "kind_of_order_is_decided_in_this_method": false, "net_moment_μB_per_formula_unit": 1.0, "magnetisation_T": 0.038, "site_moments_μB": {"Fe": -3.61, "Pu": 4.7, "Cl2": -0.04, "Cl3": -0.05, "Cl1": -0.04}, "with_spin_orbit": {"sizes_of_spin_moments_μB": {"Fe": 3.61, "Pu": 4.53}, "net_spin_moment_μB_per_formula_unit": 0.86}, "without_it_on_the_same_k_points": {"sizes_of_spin_moments_μB": {"Fe": 3.61, "Pu": 4.7}, "net_spin_moment_μB_per_formula_unit": 1.0}, "list_of_orders": [{"order": "spins opposed in all of the Fe–Pu pairs at 3.86 Å, all at 3.95 Å and all of the Fe–Fe pairs at 7.64 Å", "energy_meV_per_magnetic_atom": -8.8}, {"order": "the ground state's order (spins opposed in all of the Fe–Pu pairs at 3.86 Å, all at 3.95 Å and none of the Fe–Fe pairs at 7.64 Å)", "energy_meV_per_magnetic_atom": -8.1}, {"order": "spins opposed in all of the Fe–Pu pairs at 3.86 Å, half at 3.95 Å and all of the Fe–Fe pairs at 7.64 Å", "energy_meV_per_magnetic_atom": -5.9}, {"order": "parallel spins", "energy_meV_per_magnetic_atom": 0}]}, "structure": {"cell": {"a": 6.7, "b": 11.825, "c": 7.672, "beta": 91.3}, "sites": [["Cs", "2a", 0, 0, 0], ["Fe", "2b", 0, 0.3369, 0.5], ["Pu", "2b", 0, 0.6629, 0.5], ["Cl", "4c", 0.1327, 0.4894, 0.3049], ["Cl", "4c", 0.1609, 0.193, 0.3035], ["Cl", "4c", 0.1971, 0.8246, 0.3145]], "relaxed_in": "r²SCAN+U+rVV10 (U = 2.5 eV on Fe)", "starting_structure": "a calculated one from the Alexandria database"}, "ground_state": {"method": "r²SCAN+U+rVV10", "program": "dft", "energy_above_hull_meV_per_atom": 77}, "notes_on_the_results": {"notes": ["By their coarse meshes of k-points, the list's energies can be several meV off.", "The crystal's relaxation began in space group P312 with 9 atoms in the primitive cell, and didn't keep that symmetry.", "The magnetic order is undecided, since the lowest states are too close to rank with confidence. One of them has opposed spins and no net moment, and the values are for another. Spins are opposed in all of the Fe–Pu pairs at 3.86 Å and in all at 3.93 Å.", "This is the lowest state found from 12 collinear starts. The list's distances and energies, per Fe or Pu atom, are from rougher runs with fewer k-points, on the structure relaxed from parallel spins. With the two compared states relaxed and with the full k-points, this state lies 8.6 meV per Fe or Pu atom below parallel spins. The order that is lowest in the list ends 0.3 meV per Fe or Pu atom above this one. The list leaves out further states, from −5.7 up.", "The electrons with a U may settle in several states, and this is the lowest that a search found in this cell. The orbitals with a U have less symmetry than the starting structure, and the atoms were free to follow. A run that starts from free atoms' orbitals, with high parallel spins, ends instead in a metal. That lies 35 meV per atom above the lowest state that a search of the orbitals finds, with both on a starting guess that a learned potential had relaxed and DFT hadn't."]}}